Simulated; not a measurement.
{"formula": "NiRuZnAl", "space_group": "F-43m", "property": "relaxed structure and formation energy", "method": {"name": "r²SCAN", "program": "dft", "known_error": "On alloys and other crystals with few anions or none in our tests, it missed measured formation enthalpies by 0.05 eV per atom and volumes by 1.5% on average. Its competing phases and elements may have used any of our builds. Put on one zero, their energies agreed within 0.13 meV per atom in nine of ten, but about one magnetic run in fifty ended in another state."}, "notes": ["A learned potential took the relaxation's first steps, and DFT finished it. No distortion of lower symmetry was looked for, except any that an order of spins or orbitals brings, so the crystal may be unstable against one.", "The hull is built from a list of measured and predicted phases of these elements, in the same method. Most of those were relaxed by a learned potential and then loosely by DFT, which in a few left the potential's cell as it was.", "In our tests the cohesive energies of 22 transition metals missed by 0.4 eV per atom on average, and a compound carries its elements' errors in proportion.", "The states at the Fermi level are averaged over about 0.1 eV.", "Our list of phases has no other structure of this formula, so none was compared."], "structure": {"cell": {"a": 5.848}, "sites": [["Ni", "4a", 0, 0, 0], ["Ru", "4b", 0.5, 0.5, 0.5], ["Zn", "4c", 0.25, 0.25, 0.25], ["Al", "4d", 0.75, 0.75, 0.75]], "relaxed_in": "r²SCAN", "before_relaxation": {"source": "a calculated one from the Open Quantum Materials Database", "space_group": "F-43m", "cell": {"a": 5.908}, "sites": [["Ni", "4a", 0, 0, 0], ["Ru", "4b", 0.5, 0.5, 0.5], ["Zn", "4c", 0.25, 0.25, 0.25], ["Al", "4d", 0.75, 0.75, 0.75]]}}, "values": {"formation_energy_eV_per_atom": -0.433, "energy_above_hull_meV_per_atom": 62, "cohesive_energy_eV_per_atom": 4.44, "band_gap_eV": 0.0, "states_at_fermi_level_per_eV_per_atom": 0.35, "unenhanced_sommerfeld_coefficient_mJ_per_K2_per_mol_of_atoms": 0.83, "density_g_per_cm3": 8.37, "volume_Å3_per_atom": 12.5, "magnetic_order": "none", "dimensions_of_bonding": 3, "is_polar": false, "nearest_neighbours_Å": {"Ni–Al": 2.53, "Ni–Zn": 2.53, "Ru–Zn": 2.53}, "neighbours": {"Ni": "4 Zn at 2.53 Å, 4 Al at 2.53 Å and 6 Ru at 2.92 Å", "Ru": "4 Zn at 2.53 Å, 4 Al at 2.53 Å and 6 Ni at 2.92 Å", "Zn": "4 Ni at 2.53 Å, 4 Ru at 2.53 Å and 6 Al at 2.92 Å", "Al": "4 Ni at 2.53 Å, 4 Ru at 2.53 Å and 6 Zn at 2.92 Å"}, "lowest_mixture_of_other_formulas": [{"formula": "NiRu2Al3", "space_group": "Cmmm", "share_of_atoms": 0.5, "formation_energy_eV_per_atom": -0.782, "structure_is_from": "Alexandria"}, {"formula": "NiZn", "space_group": "P4/mmm", "share_of_atoms": 0.333, "formation_energy_eV_per_atom": -0.254, "structure_is_from": "the Materials Project"}, {"formula": "RuZn3", "space_group": "I4/mmm", "share_of_atoms": 0.111, "formation_energy_eV_per_atom": -0.175, "structure_is_from": "the Materials Project"}, {"formula": "Ru", "share_of_atoms": 0.056}], "energy_above_that_mixture_meV_per_atom": 62}, "notes_on_the_results": {"notes": ["The formation energy is relative to ferromagnetic fcc Ni, hcp Ru, hcp Zn and fcc Al.", "No lower state came from starting with parallel or opposed spins."]}, "run_times": {"relaxation_and_ground_state": ["The learned potential PET-OMat, first guess at the structure, which DFT may not use (4 atoms): 7 s on 4 vCPUs (Intel Xeon).", "r²SCAN single point, 8 runs: from 4 s (4 atoms, 9×9×9 k-mesh, spin-polarised, light settings) to 21 s (8 atoms, 432 k-points, spin-polarised, light settings) on 4 vCPUs (Intel Xeon), summing to 88 s.", "r²SCAN relaxation, 2 runs (4 atoms, 4 steps): 5 s (9×9×9 k-mesh) and 21 s (16×16×16 k-mesh) on 4 vCPUs (Intel Xeon).", "r²SCAN single point with band energies (4 atoms, 1,024 k-points, bands at 145 k-points): 7 s on 4 vCPUs (Intel Xeon).", "Together these used 8.5 vCPU-minutes."]}}